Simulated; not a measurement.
{"material": "amorphous Zr₀.₉Er₀.₁O₁.₉₅ on 4H-SiC", "family": "amorphous insulators on GaN and silicon carbide", "design": {"channel": "4H-SiC", "host": "Zr", "guest": "Er", "share": 0.1, "nitrogen": 0}, "what": "band alignment of amorphous Zr₀.₉Er₀.₁O₁.₉₅ on 4H-SiC(0001)", "method": "The line-up is the mean of 10 stacks in r²SCAN, and the insulator's edges are the median of 6 vibrating cells in dielectric-dependent PBE0. All were quenched with the learned potential PET-MAD. The channel's edges are HSE06's, with spin–orbit coupling. The code is our DFT code, but for the channel's lattice and spin–orbit shift and the permittivity, which are VASP's. The interfaces are abrupt, with no interlayer. A stack has a gap if r²SCAN gives it over 0.3 eV at its one k-point. The others are averaged in, and the barriers are unsound if they are the majority. The optical permittivity is from r²SCAN in VASP.", "check_against_measurements": {"summary": "Barriers for holes were compared with 18 photoemission values from three groups, mostly of simple oxides on GaN. A change of insulator within one group's values was 0.63 eV off, against 1.03 eV for predicting no change, but among the metal oxides alone it was hardly better than predicting no change. Barriers for electrons failed the same check (1.6 eV off, no better than no change), and oxynitrides, the interface's own dipole and the other properties are unchecked.", "properties": {"barrier for holes": {"bar": "missed, with an error in a change of 0.63 eV, where 0.5 was allowed and predicting no change gives 1.03", "least_change_taken_as_resolved": "0.65 eV"}}, "failed": {"barrier for electrons": "an error in a change of 1.63 eV, against a bar of 0.50 and 1.60 for predicting no change"}}, "known_limit": "Against 12 measured cases on GaN and SiC, ten of this method's conduction edges were within about 0.8 eV, as often high as low. MgO's was about 3 eV too low, and that of an oxide of Al and Ti 1.5 eV too high. So a change in the barrier for electrons between insulators was no better than predicting none. Where our DFT code holds a lanthanide's 4f shell in the core, it uses pslibrary's PAW files with an added f projector. That projector was set by agreement with VASP, so a repeat in VASP isn't wholly independent.", "caveats": ["The learned potential treated Er as Y. DFT has Er with its 4f shell in the core, so the edges leave out any 4f levels.", "By our own rule, a cell is partly crystallised if its cations' strongest Bragg peak is over half a perfect crystal's. Glassy ones have 0.15 to 0.4 of it, and some lie between.", "The hybrid's gaps of these glasses can miss those of real films by about 2 eV either way. Silica's is 9.9 eV against a measured 8.9 (Afanas'ev and Stesmans, 2000), and MgO's barriers on GaN are 2.3 eV for holes and 0.1 for electrons, against a measured 1.2 and 2.8 (Supardan and colleagues, 2019)."], "percent_of_stacks_with_a_gap": 100.0, "channel_gap_ev": 3.137, "values": {"electron_barrier_ev": 0.272, "hole_barrier_ev": 2.137, "insulator_gap_ev": 5.545, "density_g_cm3": 5.655, "optical_permittivity": 4.422}, "standard_errors_of_sampling": {"electron_barrier_ev": 0.063, "hole_barrier_ev": 0.05, "insulator_gap_ev": 0.069, "density_g_cm3": 0.05, "optical_permittivity": 0.043}, "partly_crystallised_but_counted_with_the_rest": {"stacks": "0 of 10", "cells_of_the_glass": "1 of 6"}, "definitions": "The barrier for holes is the channel's valence edge less the insulator's, and that for electrons is the insulator's conduction edge less the channel's. By our own rule, the glass's valence edge passes over one filled level for every 20 anions, which in oxides usually puts it 0.2 to 0.7 eV under the highest, and with nitrogen can put it further. Its conduction edge passes over up to as many empty levels that are spread over fewer than ten atoms.", "run_times": ["r²SCAN and HSE06 on the channel's crystal in our DFT code (8 atoms): 8 s on 16 vCPUs (Intel Xeon).", "melt, quench and vibrations of the glass with PET-MAD, 6 runs (103 atoms): 2,285 to 2,476 s each on 4 vCPUs (AMD EPYC).", "r²SCAN relaxation of the glass in our DFT code, 6 runs (103 atoms): 302 to 1,000 s each on 16 vCPUs (AMD EPYC, Intel Xeon).", "levels of the glass in our DFT code, once with HSE06 and twice with dielectric-dependent PBE0, 6 runs (103 atoms): 288 to 442 s each on 16 vCPUs (AMD EPYC, Intel Xeon).", "melt and quench of the insulator on the channel with PET-MAD, 10 runs (283 atoms): 792 to 1,653 s each on 16 vCPUs (AMD EPYC, Intel Xeon).", "r²SCAN relaxation of the stack in our DFT code, 10 runs (379 atoms): 238 to 551 s each on 16 vCPUs (AMD EPYC)."]}